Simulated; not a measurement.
{"material": "amorphous SiO₂/largely crystalline HfO₂ with an oxide layer of 75% Dy and 25% Tl", "family": "dipole layers between amorphous silica and largely crystalline hafnia", "design": {"dopant": "Tl", "codopant": "Dy", "share": 75}, "added_cations_1e14_per_cm2": {"Dy": 5.44, "Tl": 1.81}, "method": "Learned potentials made this structure. NEP89 quenched the two films, and PET-MAD relaxed them, and then, with every mass set to 25 u, melted the middle of the stack at 5000 K, held it at 3200 K for 4.5 ps, cooled it to 1400 K in 9 ps and then to 100 K, and relaxed it. r²SCAN in our DFT code at 500 eV (PAW, Γ point, dipole correction) then relaxed it for up to 12 steps, towards 0.12 eV/Å. Atoms tagged 0 stayed where the potentials put them, and those tagged 2 moved as one body. The undoped stacks' and crystalline oxides' values were calculated beforehand in our DFT code, with the same PAW files. A threshold shift is the vacuum step of a blank, which is the same stack with a layer of HfO₂, less this stack's. The learned potential is poor for open 4f shells, so it melted Y in place of Dy, and only the DFT relaxation tells the two apart. There Dy is trivalent, with its 4f electrons held in the core, so their levels are left out of the gap.", "check_against_measurements": {"summary": "This method missed its check against measured shifts twice. At first, against the stack with no layer, only three of La, Al, Y, Mg and Sc had the right sign, where four were asked. The blank was brought in after that, and Ti, Ta, Sr and three lanthanides were tried, the last with Y standing in for them in the melt. Differences between layers were then 0.32 V off (root mean square), where 0.25 was allowed and predicting no change gives 0.44. Against the blank, ten of the 11 shifts were too negative, and two of the three measured as positive weren't reproduced. The most negative shift was about twice the largest reported for it, and for the four new elements with negative measured shifts, differences were no better than predicting none. So the check supports a large change's direction, and not its size. Most measured doses are unknown, and two values are inferred from abstracts. The other elements, and the gap, thickness and energy, are unchecked.", "properties": {"threshold shift": {"bar": "missed, with differences between layers 0.32 V off, where 0.25 was allowed and predicting no change gives 0.44, and two of three measured positive shifts not reproduced", "least_change_taken_as_resolved": "0.75 V"}}}, "limits": "There is no silicon channel, gate metal or fixed charge, and the layer was put at the interface by hand. The potentials have no explicit long-range electrostatics. PET-MAD's energies favour large dipoles more than r²SCAN's do, so it probably exaggerates differences between layers. The slab's free faces can set its gap. The melt's height is fixed by an assumed volume for each oxide, which the added thickness mostly repeats.", "caution": "Some of these results are doubtful; see the notes after them.", "zero_of_the_shifts": "The blank only adds HfO₂ to HfO₂, which should shift nothing, yet its vacuum step lies 0.26 ± 0.05 V from that of the stack with no layer, for an unknown cause. So the zero of these shifts is unsure by about that much, and those from the blank were mostly more negative than the measured ones.", "cells": 124, "threshold_shift_V": {"mean": -0.504, "standard_error": 0.078}, "added_thickness_angstrom": {"mean": 2.56, "standard_error": 0.025}, "slab_gap_r2SCAN_plus_HSE06_opening_eV": {"mean": 4.632, "standard_error": 0.054}, "energy_per_cation_from_crystalline_oxide_eV": {"mean": -0.243, "standard_error": 0.032}, "single_cells_shifts_V": [-0.29, -0.31, -1.52, 0.24, -0.77, 0.58, 0.02, 0.15, -1.71, -1.15, -0.4, -1.78, 0.02, -0.43, -0.22, -2.67, -1.58, -0.34, -0.05, -0.92, 2.02, -0.91, -0.21, 0.41, 1.33, -1.43, -1.22, -0.77, -0.31, 0.21, -0.67, -0.99, 0.95, 0.02, -2.47, -0.27, -0.53, 0.8, -0.62, -0.95, -0.24, 0.84, 0.21, -0.44, 0.01, -0.49, 1.1, -0.68, -1.1, -0.55, -0.75, -0.6, -0.96, 0.94, -0.03, -2.09, -0.98, 0.17, -1.66, 0.27, -0.99, 0.8, -0.55, -1.32, -0.36, 0.01, -0.65, -0.09, -1.17, 1.25, 0.16, -0.29, -0.58, 0.33, -0.72, -1.11, -1.15, -1.69, -0.89, -1.49, -1.26, 0.34, -0.05, -0.11, -0.06, -1.65, -0.6, -0.01, -0.21, 0.37, 0.06, -0.07, -1.03, -0.92, -2.77, -1.13, -0.91, -1.28, 0.09, -0.74, -0.23, -0.6, -1.77, -0.42, -1.23, 0.36, -1.32, -1.81, -1.15, -1.49, 0.62, 0.07, -0.44, 0.36, -1.36, 0.3, -1.33, 2.05, 0.02, -1.07, -1.77, -1.1, 0.39, -1.43], "report": "Means over 124 cells, each ± its standard error. Learned potentials melted, quenched and relaxed them, and r²SCAN relaxed their middles further.\nLeft out: 4 because an atom of the melt reached an outer face.\nThreshold shift from the blank: −0.50 ± 0.08 V. Single cells scatter by 0.87 V, with quartiles of −1.11, −0.51 and +0.02 V.\nThat is a dipole of −0.18 ± 0.03 D for each added cation, counted positive where the hafnia's side is positive.\nFrom the stack with no layer, the shift would be −0.22 ± 0.08 V. The check against measurements didn't settle which zero is better.\nFormal ionic charges on the same atoms, with no electronic screening, would give −0.82 ± 0.34 V from the blank.\nIn 4 of the cells, HSE06 at fixed atoms moves the shift by −0.02 ± 0.02 V. That isn't included.\nMeasured with Dy alone, in other stacks: about −0.25 V from a 1 nm cap, of which an unknown share reached the interface (Van Elshocht et al., Journal of Vacuum Science and Technology B 27, 209, 2009).\nNo measured shift was compared for Tl.\nDy: effective coordination number 5.2, with Dy–O bonds of 2.25 Å. Of its oxygens, 43% also bind Si and 61% Hf. Its depths have a standard deviation of 1.9 Å.\nTl: effective coordination number 4.2, with Tl–O bonds of 2.71 Å. Of its oxygens, 59% also bind Si and 46% Hf. Its depths have a standard deviation of 2.1 Å.\nAgainst the stack with no layer, Si–O–Si bridges change by −1.6 ± 0.2 a cell, and oxygens on just one Si by +3.3 ± 0.4. Against the blank, whose HfO₂ itself opens about two bridges, they change by +0.4 ± 0.2 and −0.7 ± 0.4.\nThickness added to the stack with no layer: +2.56 ± 0.02 Å. The melt was held 2.67 Å taller, by an assumed 36.8 Å³ for each added cation with its oxygen, so this thickness mostly repeats an input.\nGap of the whole slab: 4.63 ± 0.05 eV, against 5.09 in the blank. It is r²SCAN's mean of 3.76 eV, plus the 0.88 eV that HSE06 adds in 4 of the cells.\nIn r²SCAN the highest filled state lies 82% on O, 13% on Tl, with 19% in the two unmelted outer layers. In r²SCAN the lowest empty state lies 43% on O, 33% on Hf, 15% on Tl, 5% on Dy, with 48% in the two unmelted outer layers. A state's shares are as our DFT code divides it among the atoms, and another division would give other shares.\nEnergy to take in a cation from Dy₂O₃ (space group 206, relaxed in r²SCAN in VASP) and Tl₂O (space group 166, at its PBEsol structure): −0.24 ± 0.03 eV. It includes what the fast quench leaves in the glass.\nThe learned potential is poor for open 4f shells, so it melted Y in place of Dy, and only the DFT relaxation tells the two apart. There Dy is trivalent, with its 4f electrons held in the core, so their levels are left out of the gap.\nr²SCAN's root mean square force on the melted atoms was 0.19 eV/Å before it relaxed them. The largest force left in a cell has a median of 0.11 eV/Å, and is at most 1.18.", "notes_on_the_results": {"known_limit": "Where our DFT code holds a lanthanide's 4f shell in the core, it uses pslibrary's PAW files with an added f projector. That projector was set by agreement with VASP, so a repeat in VASP isn't wholly independent. "}, "run_times": ["melt and quench of 2 cells with the learned potential PET-MAD, 64 runs (162 atoms): 2,609 to 7,715 s each on 4 vCPUs (AMD EPYC, Intel Xeon).", "r²SCAN relaxation in our DFT code, 124 runs (162 atoms): 99 to 851 s each on 16 vCPUs (AMD EPYC, Intel Xeon).", "HSE06 single point in our DFT code, 4 runs (162 atoms): 441 to 795 s each on 16 vCPUs (AMD EPYC, Intel Xeon)."]}